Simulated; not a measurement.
{"formula": "Cu3TiO4", "space_group": "P2_1/c", "property": "band gap and magnetic moments under pressure", "method": {"name": "r²SCAN+U (U = 1.4 eV on Ti), from cells of slightly less and more volume with the shape and atoms relaxed, at 0 K", "program": "dft", "known_error": "In our tests of r²SCAN on nine mostly stiff crystals without moments, the gap's dE/d ln V was on average 1.0 eV from the measured one and its dE/dP 7 meV per GPa, though a soft crystal's error per GPa can be many times that, and those tests say nothing of a magnet's slopes."}, "notes": ["The remaining notes are on the crystal's structure and ground state.", "r²SCAN binds monovalent Cu in oxides too weakly against divalent Cu and the metal, by about 0.1 eV for each Cu atom in our test against measurement. So it makes Cu₂O unstable against CuO and Cu, though the real one is stable.", "r²SCAN+U can choose the wrong magnetic order, or give one to a crystal that really has none."], "caution": "Some of these results are doubtful; see the notes after them.", "values": {"gap_slope_with_pressure_meV_per_GPa": null, "gap_slope_with_log_volume_eV": null, "least_direct_gap_slope_with_log_volume_eV": null, "log_moment_slope_with_log_volume": null, "hydrostatic_bulk_modulus_GPa": null}, "structure": {"cell": {"a": 3.06, "b": 11.43, "c": 5.845, "beta": 116.87}, "sites": [["Cu", "2a", 0, 0, 0], ["Cu", "4e", 0.3042, 0.2493, 0.329], ["Ti", "2c", 0, 0, 0.5], ["O", "4e", 0.2447, 0.0931, 0.8057], ["O", "4e", 0.3552, 0.0891, 0.3425]], "relaxed_in": "r²SCAN+U (U = 1.4 eV on Ti)", "starting_structure": "a calculated one from the Materials Project"}, "ground_state": {"method": "r²SCAN+U", "program": "dft", "energy_above_hull_meV_per_atom": 65, "band_gap_eV": 0.77, "magnetic_order": "antiferromagnetic"}, "notes_on_the_results": {"notes": ["Under pressure the cell's shape doesn't follow smoothly, so the numbers that follow may be far off, and don't count as results. With 2% less and more volume (steps of 0.02 in ln V), and the shape and atoms relaxed, in the same magnetic order, the pressure changes by +2.72 and −2.49 GPa, which is a bulk modulus of 130 GPa. Each 1% of volume changes a by 0.48%, b by 0.05% and c by 0.32%, and the angles too. The r²SCAN+U gap changes by −10 meV when squeezed and by +2 meV when stretched, so dE/d ln V is 0.29 eV and dE/dP is −2.2 meV per GPa. The least direct gap changes by −8 meV when squeezed and by 0 meV when stretched, so its dE/d ln V is 0.20 eV and its dE/dP is −1.6 meV per GPa. The integral of the spin density's size, which is 0.13 μB per atom, changes by −0.28% when squeezed and by +0.23% when stretched, so d ln m/d ln V is 0.13.", "The remaining notes are on the crystal's structure and ground state.", "Started from a learned potential's guess instead, DFT relaxes the crystal into another form, with space group Pnnm and 11.72 Å³ per atom, which is 29 meV per atom lower.", "Another structure of this formula, one from the Materials Project in space group Pnnm, lies 29 meV per atom below the crystal.", "The crystal has moments on Cu, which has no U, and in our tests on such compounds the gap in r²SCAN+U was typically a third of HSE06's."]}, "run_times": {"this_property": ["r²SCAN+U relaxation in a fixed cell, 9 runs (32 atoms, 126 k-points, spin-polarised): from 2.1 min (3 steps) to 3.2 min (5 steps) on 16 vCPUs (AMD EPYC), summing to 25 min.", "r²SCAN+U single point with band energies, 3 runs (32 atoms, 126 k-points, spin-polarised): from 86 s to 94 s (both of those: bands at 39 k-points) on 16 vCPUs (AMD EPYC), summing to 4.5 min.", "Together these used 7.8 vCPU-hours."]}}